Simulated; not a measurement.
{"formula": "ScSi", "space_group": "Cmcm", "property": "relaxed structure and ground state", "method": {"name": "BLYP", "program": "dft", "in_general": "The crystal is relaxed with density functional theory in a plane-wave PAW code, using BLYP, a GGA functional, with spin. DFT starts from a learned potential's guess (PET-MAD or PET-OMat) where that lies near the starting structure, and from the starting structure too where the guess goes far. A few collinear magnetic orders are tried wherever a moment survives, and the relaxation keeps the starting symmetry unless such an order lowers it. All this is at 0 K, for perfectly ordered crystals, without zero-point energy, spin–orbit coupling, a Hubbard U or long-range dispersion forces."}, "values": {"volume_Å3_per_atom": 18.81, "density_g_per_cm3": 3.22, "formation_energy_eV_per_atom": -0.699, "band_gap_eV": 0.0, "magnetic_order": "none"}, "structure": {"cell": {"a": 4.053, "b": 10.002, "c": 3.712}, "sites": [["Sc", "4c", 0, 0.1386, 0.25], ["Si", "4c", 0, 0.4175, 0.25]], "relaxed_in": "BLYP", "starting_structure": "a calculated one from the Materials Project", "before_relaxation": {"space_group": "Cmcm", "cell": {"a": 3.994, "b": 9.907, "c": 3.667}, "sites": [["Sc", "4c", 0, 0.1392, 0.25], ["Si", "4c", 0, 0.4194, 0.25]]}}, "notes_on_the_results": {"notes": ["Relaxed ScSi: space group Cmcm, 4 atoms in the primitive cell, 18.81 Å³ per atom, 3.22 g/cm³", "Neighbours: Sc has 7 Si (1 at 2.79, 4 at 2.80 and 2 at 3.00 Å) and 6 Sc (2 at 3.34 and 4 at 3.54 Å). Si has 2 Si at 2.48 Å (97° apart) and 7 Sc (1 at 2.79, 4 at 2.80 and 2 at 3.00 Å).", "Formation energy: −0.699 eV per atom, from hcp Sc (space group P6_3/mmc) and Si (space group Fd-3m).", "Magnetism: no moments. No lower state came from starting with parallel spins.", "Band gap (BLYP): none, so it is a metal. The density of states at the Fermi level, averaged over about 0.1 eV, is 0.56 per eV per atom."]}, "run_times": {"this_calculation": ["BLYP single point, 4 runs (4 atoms): from 4 s (144 k-points, spin-polarised) to 5 s (448 k-points, spin-polarised, light settings) on 4 vCPUs, summing to 17 s.", "BLYP relaxation (4 atoms, 480 k-points, 6 steps): 8 s on 4 vCPUs (Intel Xeon).", "BLYP relaxation (4 atoms, 2,816 k-points, 5 steps): 10 s on 16 vCPUs (Intel Xeon).", "BLYP single point with band energies (4 atoms, 576 k-points, bands at 462 k-points): 6 s on 4 vCPUs (Intel Xeon).", "Together these used 4.7 vCPU-minutes."]}}